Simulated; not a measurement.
{"what": "The least recoil energy that knocks Co off a surface, as in sputtering and in the ion step of plasma atomic layer etching", "surface": "bare Co(0001)", "kick": "It's given to the Co atom, 25° from the outward normal, towards one azimuth that was drawn at random from those with no atom straight ahead.", "series": "Other records change the material, its ending, the modifier, its coverage, the kicked atoms or the angle.", "method": "Born–Oppenheimer molecular dynamics in plane-wave PAW DFT, with r²SCAN in VASP, a cutoff of 400 eV and no dipole correction. It has a shifted 2×2 mesh, Gaussian smearing of 0.2 eV, whose free energy it follows, and the PAW file Co.", "search": "The kicked atoms are given one common velocity, and the rest start still, at 0 K. Velocity Verlet moves them on VASP's forces, with no thermostat and a time step that keeps each move under about 0.1 Å. As bonds stretch, the electrons are solved again from spin-polarised starts, and a lower state is taken. A trial near the threshold then goes back to about where that state became the lower. The energy that it still gains is added to the outward motion of the kicked atoms and their ligands. A trial ends once the leading atom has turned back, or has come clear, with whatever it carries, by 2.5 Å more than the covalent radii's sum and at least 4 Å, or by 0.8 Å less once it's over the whole slab and pulled by under 0.2 eV/Å. One that does neither in 1.6 ps or 700 steps, or that nears the slab's next image, counts as not leaving. One that is clear counts as leaving if it has energy to spare. That is its kinetic energy along the normal, less the binding that remains and the numerical drift of the total energy, of which a hot molecule, or one with atoms that weren't kicked, is charged only its rise's share. The binding comes from the slab and the fragment calculated apart, each neutral and as it stands. Kicks are tried until one that takes it off and one that doesn't lie within 6%. That assumes that a stronger kick never does less, which can fail where the atom runs into others or can take them with it. Where that seemed likely, a weaker kick was tried too.", "limits": "This is one site and one direction, and counts only the first flight. What leaves is taken to be neutral, and the electrons stay in their lowest state that was found. Their total spin is free to change, which a real flight may be too quick for, and would then cost more. There are no vibrations, which would spread the threshold, and no spin–orbit coupling, which would lower it for a heavy open-shell atom. It isn't the ion energy at which sputtering begins, since an ion passes on only part of its energy, and that has to be turned outwards.", "check_against_measurements": "Three thresholds in r²SCAN were checked against electron-beam damage. A threshold's largest part is the energy to free an atom, which was checked by 24 elements' cohesive energies, without zero-point or spin–orbit terms. In r²SCAN those are a mean of 0.36 eV (6%) off, and the differences between elements 0.51 eV (25%), of which 94% have the right sign. The three thresholds meet the marks that were set beforehand, but those differences miss theirs, of 20%, so a comparison between elemental solids is rough. Co's own cohesive energy is 4.65 eV, 6.0% over the measured one (Kittel, 2005).", "slab": "Co₆₀, over 63 Å². The slab was cut from the bulk crystal, with 5 atomic layers. The lowest 2 are held at the bulk's places. Its lattice is r²SCAN+rVV10's, from our DFT code. Its free atoms were relaxed in r²SCAN in VASP, to a largest force of 0.04 eV/Å. The relaxation was local, and in this one cell, so it can miss a reconstruction of the real face.", "threshold_in_r²SCAN": {"eV": 7.69, "between_eV": [7.488, 7.9], "found": "as the middle of those two kicks, to within 2.7%", "the_Co_leaves_just_above_it_as": "Co", "ratio_to_the_frozen_removal_energy": 1.29, "note": "After a kick of 7.488 eV, Co turns back, with any bonds to the slab stretched far or broken. It then still has 1.0 eV of sideways motion, and wasn't followed further, so it might bounce off, and a kick under this threshold remove it in the end."}, "the_kicked_atoms": {"about": "In r²SCAN, before the kick. Bonds are judged by distance, up to 1.25 times the covalent radii's sum, but none is counted between a compound's cations, and only one for an H on a non-metal. Bader's charges scatter by about 0.1 e between like atoms.", "kicked_mass_Da": 58.9, "depth_of_the_Co_under_the_highest_atom_Å": 0.0, "bonds_to_the_rest_Å": {"Co–Co": [2.41, 2.41, 2.41, 2.46, 2.46, 2.46, 2.46, 2.46, 2.46]}, "Bader_charges_e": {"the_kicked_Co": -0.02, "mean_of_the_atoms_that_hold_it": {"Co": -0.01}}, "the_slab's_moment_μB": 106.41}, "frozen_removal_energy": {"about": "The energy to take the kicked atoms far away with every atom frozen, theirs and the slab's, as single points on the r²SCAN structure. The slab and the free atoms are each neutral, and each the lowest that a few starting spins led to. The other methods start from r²SCAN's electronic states, and only rVV10 has long-range dispersion. Nothing relaxes, so it's more than a desorption energy.", "eV": {"r²SCAN": 5.96, "r²SCAN+rVV10": 6.25, "PBEsol": 7.31, "RPBE": 5.46}, "the_methods": "agree that it costs energy", "spread_eV": 1.85, "spread_%_of_r²SCAN's": 31.0, "moments_in_r²SCAN_μB": {"free Co": 3, "the slab that is left": 105.21}, "note": "The slab that is left has 96.5 μB in PBEsol and 97.1 μB in RPBE."}, "trials_in_r²SCAN": [{"kick_eV": 7.488, "outcome": "the Co turned back, while still moving fast sideways", "after_fs": 361, "steps_calculated": 101, "highest_rise_Å": 4.57, "drift_of_the_total_energy_%_of_the_kick": -0.2}, {"kick_eV": 7.9, "outcome": "Co leaves", "after_fs": 202, "steps_calculated": 72, "highest_rise_Å": 4.85, "kinetic_energy_along_the_normal_eV": 0.3, "binding_that_remains_eV": 0.2, "spare_eV": 0.1, "drift_of_the_total_energy_%_of_the_kick": 0.0}, {"kick_eV": 8.334, "outcome": "Co leaves", "after_fs": 176, "steps_calculated": 69, "highest_rise_Å": 4.91, "kinetic_energy_along_the_normal_eV": 0.68, "binding_that_remains_eV": 0.19, "spare_eV": 0.48, "drift_of_the_total_energy_%_of_the_kick": 0.2}, {"kick_eV": 9.541, "outcome": "Co leaves", "after_fs": 140, "steps_calculated": 65, "highest_rise_Å": 4.92, "kinetic_energy_along_the_normal_eV": 1.79, "binding_that_remains_eV": 0.19, "spare_eV": 1.57, "drift_of_the_total_energy_%_of_the_kick": 0.3}], "the_slowest_flight_that_left": {"about": "In r²SCAN, after the kick of 7.9 eV. The rise, the kinetic energy and the pull are along the normal, for the centre of mass of the kicked atoms with any ligands that hung on them, less any that have broken away. Their moment is that within the PAW spheres, which hold only part of it.", "columns": ["fs", "rise_Å", "kinetic_energy_eV", "the_cell's_potential_energy_eV", "pull_back_eV_per_Å", "moment_μB"], "rows": [[11.99, 0.54, 6.04, 0.61, 1.0, 2.04], [23.29, 1.04, 5.52, 1.3, 1.19, 2.16], [35.24, 1.53, 4.82, 2.04, 1.65, 2.25], [48.07, 2.01, 3.93, 2.86, 2.01, 2.29], [64.56, 2.56, 2.82, 3.81, 1.99, 2.32], [80.36, 3.0, 1.99, 4.53, 1.76, 2.38], [104.24, 3.54, 1.18, 5.31, 1.25, 2.51], [131.43, 4.01, 0.7, 5.78, 0.81, 2.55], [169.38, 4.5, 0.4, 6.08, 0.38, 2.52]], "hardest_pull_eV_per_Å": 2.07, "at_a_rise_of_Å": 2.33, "as_Co_comes_clear": {"angle_from_the_normal_deg": 63, "kinetic_energy_of_its_sideways_motion_eV": 1.15, "kinetic_energy_of_the_slab_eV": 0.25, "largest_move_of_an_atom_of_the_slab_Å": 0.29}}, "least_energy_of_a_particle_that_could_give_the_kick": {"about": "By the kinematics of one elastic head-on collision, from the r²SCAN threshold. They hold only for one direct hit from behind the atom, as by an electron that has crossed a thin foil, and aren't thresholds for a plasma's ions.", "an_ion_eV": {"He": 32.3, "Ne": 10.1, "Ar": 7.99, "Kr": 7.93, "Xe": 9.0}, "an_electron_keV": 176.0}, "tests_of_the_method": {"The frozen removal energy in r²SCAN on a Γ-centred 5×5 mesh": {"eV": 6.0, "difference_eV": 0.04, "difference_%": 0.7}}, "structure": {"about": "In Å, with atoms counted from 0.", "cell": [[8.533, 0.0, 0.0], [-4.267, 7.39, 0.0], [0.0, 0.0, 22.0]], "symbols": ["Co", "Co", "Co", "Co", "Co", "Co", "Co", "Co", "Co", "Co", "Co", "Co", "Co", "Co", "Co", "Co", "Co", "Co", "Co", "Co", "Co", "Co", "Co", "Co", "Co", "Co", "Co", "Co", "Co", "Co", "Co", "Co", "Co", "Co", "Co", "Co", "Co", "Co", "Co", "Co", "Co", "Co", "Co", "Co", "Co", "Co", "Co", "Co", "Co", "Co", "Co", "Co", "Co", "Co", "Co", "Co", "Co", "Co", "Co", "Co"], "positions": [[-1.422, 4.927, 2.0], [2.844, 0.0, 2.0], [0.711, 1.232, 2.0], [0.711, 3.695, 2.0], [0.711, 6.158, 2.0], [2.844, 2.463, 2.0], [2.844, 4.927, 2.0], [7.111, 0.0, 2.0], [4.978, 1.232, 2.0], [4.978, 3.695, 2.0], [-3.556, 6.158, 2.0], [-1.422, 2.463, 2.0], [-0.711, 3.695, 4.002], [-0.711, 6.158, 4.002], [1.422, 0.0, 4.002], [1.422, 2.463, 4.002], [1.422, 4.927, 4.002], [3.556, 1.232, 4.002], [3.556, 3.695, 4.002], [3.556, 6.158, 4.002], [5.689, 0.0, 4.002], [5.689, 2.463, 4.002], [-2.844, 4.927, 4.002], [-0.711, 1.232, 4.002], [-1.416, 4.938, 6.018], [2.851, 0.011, 6.018], [0.717, 1.243, 6.018], [0.717, 3.706, 6.018], [0.717, 6.17, 6.018], [2.851, 2.474, 6.018], [2.851, 4.938, 6.018], [7.117, 0.011, 6.018], [4.984, 1.243, 6.018], [4.984, 3.706, 6.018], [-3.549, 6.17, 6.018], [-1.416, 2.475, 6.018], [-0.713, 3.693, 8.064], [-0.713, 6.156, 8.063], [1.42, -0.003, 8.064], [1.42, 2.46, 8.063], [1.42, 4.924, 8.065], [3.554, 1.229, 8.064], [3.554, 3.692, 8.063], [3.554, 6.155, 8.064], [5.687, -0.003, 8.065], [5.687, 2.46, 8.063], [-2.846, 4.924, 8.063], [-0.713, 1.229, 8.064], [-1.424, 4.924, 10.004], [2.843, -0.002, 10.005], [0.71, 1.23, 10.005], [0.709, 3.692, 10.005], [0.709, 6.156, 10.005], [2.843, 2.461, 10.005], [2.843, 4.924, 10.004], [7.11, -0.002, 10.004], [4.976, 1.23, 10.005], [4.976, 3.693, 10.005], [-3.557, 6.156, 10.004], [-1.424, 2.461, 10.005]], "held_atoms": [0, 1, 2, 3, 4, 5, 6, 7, 8, 9, 10, 11, 12, 13, 14, 15, 16, 17, 18, 19, 20, 21, 22, 23], "kicked_atoms": [48], "direction_of_the_kick": [-0.216, 0.363, 0.906], "moves_of_over_0.2_Å_by_the_end_of_the_trial_at_7.9_eV": {"Co 37": [-0.01, -0.01, 0.26], "Co 38": [0.01, 0.01, 0.29], "Co 46": [0.04, 0.02, 0.26], "Co 48": [-1.95, 3.38, 4.85], "Co 49": [0.02, 0.06, 0.24], "Co 58": [-0.09, 0.03, 0.22]}}, "run_times": ["r²SCAN relaxation in VASP, 2 runs (60 atoms): 2,909 to 3,679 s each on 32 vCPUs (AMD EPYC).", "single point in VASP (r²SCAN), 7 runs (59 to 60 atoms): 747 to 5,220 s each on 32 vCPUs (AMD EPYC, Intel Xeon).", "single points of a free atom or molecule in VASP, in several spin states (r²SCAN) (1 atoms): 678 s on 16 vCPUs (AMD EPYC).", "a leg of a r²SCAN trajectory in VASP, 20 runs (60 atoms): 3,495 to 10,238 s each on 32 vCPUs (AMD EPYC, Intel Xeon).", "single points in VASP (r²SCAN, r²SCAN+rVV10, PBEsol, RPBE), 2 runs (59 to 60 atoms): 1,009 to 1,857 s each on 32 vCPUs (AMD EPYC).", "single points of a free atom or molecule in VASP, in several spin states (r²SCAN, r²SCAN+rVV10, PBEsol, RPBE) (1 atoms): 903 s on 16 vCPUs (AMD EPYC).", "r²SCAN single point in VASP, with Bader's charges by critic2 (60 atoms): 752 s on 32 vCPUs (AMD EPYC)."]}